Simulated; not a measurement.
{"formula": "C12H6O3", "space_group": "C2/c", "property": "refractive index and optical absorption", "method": {"name": "r²SCAN+rVV10 by independent particles, moved to HSE06's gap, without excitons, local fields, phonons or spin–orbit coupling", "program": "dft", "known_error": "In our tests on three crystals of molecules or rare-gas atoms the refractive index was 6 to 9% too high, partly because their relaxed cells are denser than the measured ones."}, "notes": ["Local fields, which are strong in a molecule or a molecular ion, would lower the index most along its bonds, and can halve the birefringence, though they hardly changed a carbonate's.", "The onsets rest on HSE06's gap, which is too narrow in such crystals, and leave out excitons, which lower a real edge and so take back much of that error, or reverse it. In our two tests, that gap lay 0.3 and 0.4 eV above the measured edge of absorption.", "Coordinates of k are in the reciprocal axes of the conventional cell.", "The remaining notes are on the crystal's structure and ground state.", "In a crystal of molecules, the gap in r²SCAN+rVV10 was typically 35 to 45% narrower than by G₀W₀ in our tests."], "values": {"refractive_index_at_long_wavelengths": 1.88, "electronic_permittivity": 3.52, "refractive_index_at_589_nm": 1.94, "refractive_index_at_589_nm_by_polarisation": {"nearly perpendicular to the ab plane": 1.57, "at 7° from a": 2.1, "along b": 2.1}, "birefringence_at_long_wavelengths": 0.478, "birefringence_at_589_nm": 0.538, "abbe_number": 18, "onset_of_direct_absorption_at_1_per_μm_eV": 4.11, "onset_above_band_gap_eV": 0.18, "onset_of_direct_absorption_at_10_per_μm_eV": 4.49, "direct_absorption_at_589_nm_per_μm": 0, "efficiency_of_an_ideal_solar_cell_0.5_μm_thick_by_direct_absorption_percent": 0.0}, "structure": {"cell": {"a": 15.003, "b": 8.669, "c": 6.915, "beta": 116.89}, "sites": [["C", "8f", 0.0506, 0.0089, 0.2646], ["C", "8f", 0.0508, 0.2968, 0.2638], ["C", "8f", 0.0771, 0.4478, 0.271], ["C", "8f", 0.1013, 0.153, 0.278], ["C", "8f", 0.1168, 0.1044, 0.7835], ["C", "8f", 0.1942, 0.1151, 0.304], ["H", "8f", 0.1133, 0.2283, 0.7847], ["H", "8f", 0.1441, 0.5047, 0.2881], ["H", "8f", 0.2416, 0.3181, 0.6757], ["O", "4e", 0, 0.5404, 0.25], ["O", "8f", 0.2045, 0.0413, 0.808]], "relaxed_in": "r²SCAN+rVV10", "starting_structure": "a measured one from the Crystallography Open Database"}, "ground_state": {"method": "r²SCAN+rVV10", "program": "dft", "energy_above_hull_meV_per_atom": 368, "magnetic_order": "none"}, "notes_on_the_results": {"notes": ["Every transition is moved up by 0.78 eV, which makes the least direct gap 3.93 eV, as in HSE06. That is also its band gap.", "The transition across r²SCAN+rVV10's least direct gap, at a point near k = (0, 0.5, 0), is weak: its Kane energy 2|p|²/m is 0.05 eV, as a mean over polarisations. The first transition at that point whose mean Kane energy is 1 eV or more lies 1.05 eV higher.", "Some polarisation reaches 1 per μm at 3.99 eV, and at 4.19 eV all of them do, a spread of 0.20 eV. The first polarisation lies at 6° from a and the last at 39° from c, 84° apart.", "Up to 11 eV, the mean ε₂, smoothed by 0.1 eV, has peaks of 7.2 at 5.2 eV, 4.9 at 6.9 eV and 0.83 at 9.3 eV.", "The remaining notes are on the crystal's structure and ground state.", "Its volume ends 6% smaller than in the measured structure from which it began. The calculation leaves out thermal and zero-point expansion."]}, "run_times": {"this_property": ["HSE06 single point with band energies (42 atoms, 16 k-points, bands at 5 k-points): 25 s on 16 vCPUs (AMD EPYC).", "r²SCAN+rVV10 single point with independent-particle optics (42 atoms, 48 k-points, 12-point k-mesh for the optics, 171 bands, k·p interpolation between the k-points): 26 s on 16 vCPUs (AMD EPYC).", "r²SCAN+rVV10 single point with independent-particle optics (42 atoms, 48 k-points, 1 k-point for the optics, 59 empty bands): 14 s on 16 vCPUs (AMD EPYC).", "Together these used 17 vCPU-minutes."]}}